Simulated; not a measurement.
{"formula": "Rb2NpZrO6", "space_group": "Fm-3m", "property": "effective masses", "method": {"name": "r²SCAN without spin–orbit coupling or phonons, as the bare bands' conductivity masses, averaged over each edge's carriers at 300 K", "program": "The DFT code and BoltzTraP2 26.3.1"}, "notes": ["The distance to the next band is the least at one k-point, among the states within 0.1 eV of the edge.", "The masses are averaged over magnetic domains.", "The moments are held in their order, which a real crystal may have lost at 300 K. Another order, even of nearly the same energy, can halve or double a heavy mass.", "Values are capped at 50 mₑ. A heavier mass is only rough, and the interpolation's noise can make it far too light.", "In reality an actinide's 5f bands are much changed by spin–orbit coupling and by correlation, which are left out, so the figures for any edge that is made of them are only a rough guide.", "The remaining notes are on the crystal's structure and ground state.", "A partly filled 5f shell has several states in r²SCAN, and a calculation can end in one that is up to 0.1 eV per atom above the lowest, with another gap and another ranking of the magnetic orders.", "The ground state's moments on neptunium are the spins alone, without the orbital moments that spin–orbit coupling brings. The real moments on neptunium, and their order, may be quite different, or they may vanish.", "r²SCAN puts the filled 5f levels of neptunium too high and the empty ones too low, so the real gap may be much wider than r²SCAN's, as it was by 1.5 to 2 eV in our tests of three dioxides.", "With spin–orbit coupling a gap in r²SCAN is usually too narrow, so it needn't be nearer the real one than the gap without.", "r²SCAN can choose the wrong magnetic order, or give one to a crystal that really has none."], "caution": "Some of these results are doubtful; see the notes after them.", "structure": {"cell": {"a": 8.415}, "sites": [["Rb", "8c", 0.25, 0.25, 0.25], ["Np", "4a", 0, 0, 0], ["Zr", "4b", 0.5, 0.5, 0.5], ["O", "24e", 0.2477, 0, 0]], "relaxed_in": "r²SCAN", "starting_structure": "a calculated one from the Alexandria database"}, "values": {"electron_mass_mₑ": 3.3, "electron_density_of_states_mass_mₑ": 9.9, "effective_density_of_conduction_states_at_300_K_per_cm3": 7.8e+20, "distance_to_the_next_conduction_band_of_its_spin_eV": 0.0, "hole_mass_mₑ": "over 50", "hole_density_of_states_mass_mₑ": 38, "effective_density_of_valence_states_at_300_K_per_cm3": 5.8e+21, "distance_to_the_next_valence_band_of_its_spin_eV": 0.4}, "ground_state": {"method": "r²SCAN", "program": "dft", "energy_above_hull_meV_per_atom": 43, "magnetic_order": "antiferromagnetic"}, "notes_on_the_results": {"notes": ["Two bands of one spin meet at the conduction bottom, to within 5 meV.", "Holes: 2500 mₑ in all directions. Their density-of-states mass, with all bands and valleys, is 37.7 mₑ. At the edge's own wavevector, the next band of its spin lies 0.51 eV lower. Among the states within 0.1 eV of the edge, that vertical distance falls to about 0.40 eV.", "The gap of these bands, 2.08 eV, is well under HSE06's, 3.57, so their edges may be other states than the real ones, or have other shapes.", "The magnetic cell is twice as large as the crystal's primitive cell. That folds the bands, so the next band can be the same one, brought from another wavevector."], "on_the_method": {"known_error": "We have no test on magnets or on bands as narrow as its electrons' and holes', whose masses depend strongly on the functional, and whose real carriers often hop as small polarons."}}, "run_times": {"this_property": ["r²SCAN single point with band energies, 6 runs (20 atoms, 256 k-points, spin-polarised): from 40 s (bands at 43 k-points) to 2.7 min (bands at 320 k-points) on 16 vCPUs (Intel Xeon), summing to 8.1 min.", "BoltzTraP2, band interpolation and Boltzmann transport (20 atoms, 20 bands, 211 irreducible k-points): 8 s on 4 vCPUs (AMD EPYC).", "Together these used 2.2 vCPU-hours."]}}